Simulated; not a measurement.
{"material": "amorphous SiO₂/largely crystalline HfO₂ with an oxide layer of 75% Lu and 25% Ca", "family": "dipole layers between amorphous silica and largely crystalline hafnia", "design": {"dopant": "Ca", "codopant": "Lu", "share": 75}, "added_cations_1e14_per_cm2": {"Ca": 1.81, "Lu": 5.44}, "method": "Learned potentials made this structure. NEP89 quenched the two films, and PET-MAD relaxed them, and then, with every mass set to 25 u, melted the middle of the stack at 5000 K, held it at 3200 K for 4.5 ps, cooled it to 1400 K in 9 ps and then to 100 K, and relaxed it. r²SCAN at 500 eV (PAW, Γ point, dipole correction) then relaxed it for up to 12 steps, towards 0.12 eV/Å. Atoms tagged 0 stayed where the potentials put them, and those tagged 2 moved as one body. The undoped stacks' and crystalline oxides' values were calculated beforehand in the DFT code, with the same PAW files. A threshold shift is the vacuum step of a blank, which is the same stack with a layer of HfO₂, less this stack's.", "check_against_measurements": "This method missed its check: for six elements, differences between mean shifts were 0.32 V off, where 0.25 was allowed and predicting no change gives 0.44. That supports a large change's direction, and not its size. The other quantities are unchecked. No measured shift was compared for Ca. No measured shift was compared for Lu.", "limits": "There is no silicon channel, gate metal or fixed charge, and the layer was put at the interface by hand. The potentials have no explicit long-range electrostatics. PET-MAD's energies favour large dipoles more than r²SCAN's do, so it probably exaggerates differences between layers. The slab's free faces can set its gap. The melt's height is fixed by an assumed volume for each oxide, which the added thickness mostly repeats.", "note": "This is one small glass. Its step scatters from glass to glass by 0.6 to 1.2 V, depending on the layer, so only the mean of many is a prediction. A state's shares are as the DFT code divides it among the atoms, and another division would give other shares.", "zero_of_the_shifts": "The blank only adds HfO₂ to HfO₂, which should shift nothing, yet its vacuum step lies 0.26 ± 0.05 V from that of the stack with no layer, for an unknown cause. So the zero of these shifts is unsure by about that much, and those from the blank were mostly more negative than the measured ones.", "threshold_shift_of_all_cells_V": {"mean": -0.442, "standard_error": 0.078, "cells": 128, "mean_from_the_stack_with_no_layer": -0.178}, "r2SCAN": {"vacuum_step_hafnia_less_silica_eV": -1.108, "slab_gap_eV": 4.259, "highest_filled_state_shares": {"O": 0.95, "Si": 0.02, "Hf": 0.0, "Lu": 0.02, "Ca": 0.01}, "lowest_empty_state_shares": {"O": 0.39, "Si": 0.0, "Hf": 0.6, "Lu": 0.0, "Ca": 0.0}, "threshold_shift_V": -0.158, "largest_force_left_eV_per_angstrom": 0.065, "dopants": {"Ca": {"effective_coordination_number": 4.71, "oxygen_bond_angstrom": 2.35, "share_of_its_oxygens_on_Si": 0.7, "share_of_its_oxygens_on_Hf": 0.6}, "Lu": {"effective_coordination_number": 5.29, "oxygen_bond_angstrom": 2.215, "share_of_its_oxygens_on_Si": 0.65, "share_of_its_oxygens_on_Hf": 0.5}}, "Si_O_Si_bridges": 37, "oxygens_on_one_Si": 22, "O_O_bonds": 0}, "structure_from_the_learned_potentials": {"cell_angstrom": [10.5, 10.5, 29.0], "elements": "O O Si O O O O O O Si Si O Si Si Si O O O Si O O O Si O O O Si Si O O Si O O O Si O Si O O Si O O O O O Si O Si O Si Si O O Si Si Si O O O O O Si O O O O Si Si O O O O Hf O O Hf Hf O O Hf O O O Hf O O O O O O O O O Hf O O O Hf Hf O O Hf O Hf O O Hf O Hf O Hf O O O Hf O Hf Hf O O O O O Hf Hf O Hf Hf Hf Hf O O O O O O Hf O O O O Hf O O Lu O O Lu Lu O Ca O O Lu O O O O Lu Ca O Lu O", "tags": "0111101110000010111110111110000101101110001000100110001101101110110101012112212111112221121122221122211112222121211112222211211211111122112222221111111111111111111", "positions_angstrom": [[4.499, 5.243, 8.136], [4.294, 3.72, 10.292], [5.68, 4.006, 14.245], [7.509, 9.221, 11.387], [0.723, 8.236, 19.067], [5.368, 9.921, 7.966], [5.137, 8.117, 16.659], [9.084, 0.269, 9.902], [10.009, 9.631, 12.06], [0.792, 3.009, 8.787], [7.914, 2.068, 6.512], [8.447, 5.785, 8.646], [2.76, 0.124, 5.772], [0.438, 2.083, 6.002], [9.102, 6.377, 10.077], [2.792, 8.955, 5.359], [0.056, 5.704, 10.587], [9.368, 7.993, 9.972], [9.895, 0.493, 12.955], [7.945, 6.128, 11.233], [9.408, 2.265, 16.251], [0.823, 3.657, 5.617], [6.44, 6.04, 11.884], [5.653, 0.891, 9.988], [9.942, 1.754, 11.879], [7.746, 2.524, 10.956], [2.992, 2.929, 10.807], [3.788, 9.513, 8.16], [1.086, 4.467, 8.068], [6.609, 2.054, 5.507], [2.963, 7.455, 6.19], [4.716, 9.784, 12.111], [4.731, 3.863, 5.882], [4.228, 3.583, 13.827], [4.242, 5.236, 9.723], [4.02, 1.155, 5.354], [1.622, 5.565, 11.175], [8.373, 0.653, 13.631], [5.822, 7.243, 12.822], [8.201, 5.135, 7.189], [9.337, 1.757, 5.759], [6.716, 5.608, 6.62], [3.294, 8.368, 14.56], [8.079, 3.522, 7.217], [2.84, 0.066, 7.391], [6.01, 0.874, 8.382], [2.739, 5.818, 9.975], [5.057, 2.26, 6.04], [9.622, 5.495, 6.419], [9.076, 1.815, 10.459], [10.17, 3.594, 15.582], [3.342, 8.028, 7.667], [1.396, 0.926, 5.312], [5.08, 5.308, 6.607], [4.397, 0.242, 10.839], [9.262, 8.504, 15.512], [7.493, 1.018, 7.703], [2.072, 2.5, 9.577], [2.027, 6.598, 12.322], [1.676, 6.366, 6.206], [5.344, 6.022, 10.642], [2.073, 9.033, 18.66], [9.907, 2.899, 9.571], [4.261, 6.503, 5.809], [3.559, 9.765, 9.784], [2.007, 3.965, 11.67], [0.707, 5.04, 6.556], [8.97, 9.37, 10.79], [0.707, 1.94, 7.584], [3.479, 1.511, 11.461], [5.08, 1.998, 7.653], [9.38, 4.769, 16.403], [9.036, 4.753, 22.149], [7.222, 10.343, 18.058], [9.654, 7.656, 16.857], [3.784, 2.166, 23.255], [7.284, 2.167, 23.257], [4.291, 10.473, 17.809], [5.533, 6.115, 23.63], [4.004, 9.825, 15.784], [3.881, 5.175, 17.953], [5.525, 4.939, 19.993], [9.042, 7.529, 19.738], [9.099, 9.121, 18.355], [0.28, 8.889, 21.873], [9.037, 3.31, 23.679], [3.784, 8.888, 21.87], [5.791, 5.03, 15.49], [5.501, 10.294, 20.076], [3.788, 6.167, 21.671], [0.18, 8.732, 14.797], [1.298, 3.533, 15.999], [7.278, 8.887, 21.872], [9.029, 10.001, 22.156], [7.282, 6.168, 21.671], [9.03, 0.867, 23.629], [2.058, 5.217, 20.028], [0.245, 6.289, 19.469], [5.532, 10.005, 22.159], [7.289, 3.638, 21.863], [2.033, 3.308, 23.672], [0.184, 1.487, 19.575], [3.806, 2.672, 17.791], [8.731, 3.722, 17.997], [7.101, 5.187, 17.935], [0.285, 6.169, 21.67], [5.537, 4.755, 22.148], [5.533, 0.87, 23.636], [0.281, 7.412, 23.259], [7.325, 7.86, 18.024], [3.783, 7.413, 23.259], [2.095, 2.32, 19.568], [9.028, 8.556, 23.684], [5.499, 2.35, 19.706], [2.053, 3.892, 17.969], [8.959, 10.296, 20.064], [7.365, 6.435, 19.559], [0.283, 2.165, 23.253], [2.032, 6.113, 23.626], [3.787, 3.637, 21.861], [2.033, 0.866, 23.626], [0.28, 0.918, 21.67], [5.604, 7.456, 19.824], [7.182, 1.147, 19.579], [7.279, 7.412, 23.26], [9.051, 5.022, 19.768], [5.439, 3.794, 18.23], [2.032, 10.0, 22.154], [5.584, 8.961, 18.439], [3.896, 6.273, 19.614], [3.367, 8.078, 18.937], [8.794, 2.328, 19.63], [2.193, 10.245, 19.787], [2.064, 9.189, 17.031], [3.79, 0.918, 21.672], [2.032, 8.556, 23.682], [3.808, 1.214, 19.378], [0.186, 3.261, 18.45], [7.28, 0.918, 21.673], [0.285, 3.638, 21.859], [5.53, 8.559, 23.688], [2.036, 4.752, 22.148], [9.033, 6.115, 23.628], [5.535, 3.312, 23.674], [6.714, 9.32, 13.267], [5.807, 10.383, 15.026], [0.559, 0.888, 13.953], [6.728, 6.748, 16.187], [0.725, 0.168, 15.934], [1.154, 5.768, 17.764], [1.455, 7.207, 15.918], [9.962, 3.712, 14.003], [8.918, 9.96, 16.196], [3.686, 7.868, 12.654], [6.761, 2.774, 14.516], [2.74, 0.78, 15.445], [0.059, 0.226, 18.073], [7.033, 2.533, 17.644], [7.462, 1.104, 15.863], [2.331, 2.53, 14.043], [6.543, 4.699, 12.868], [8.222, 3.016, 12.96], [7.923, 7.959, 14.747]]}, "structure_after_r2SCAN": {"cell_angstrom": [10.5, 10.5, 29.0], "elements": "O O Si O O O O O O Si Si O Si Si Si O O O Si O O O Si O O O Si Si O O Si O O O Si O Si O O Si O O O O O Si O Si O Si Si O O Si Si Si O O O O O Si O O O O Si Si O O O O Hf O O Hf Hf O O Hf O O O Hf O O O O O O O O O Hf O O O Hf Hf O O Hf O Hf O O Hf O Hf O Hf O O O Hf O Hf Hf O O O O O Hf Hf O Hf Hf Hf Hf O O O O O O Hf O O O O Hf O O Lu O O Lu Lu O Ca O O Lu O O O O Lu Ca O Lu O", "tags": "0111101110000010111110111110000101101110001000100110001101101110110101012112212111112221121122221122211112222121211112222211211211111122112222221111111111111111111", "positions_angstrom": [[4.499, 5.243, 8.136], [4.297, 3.698, 10.246], [5.73, 3.928, 14.114], [7.537, 9.207, 11.143], [0.873, 8.279, 18.781], [5.368, 9.921, 7.966], [5.214, 8.088, 16.371], [9.146, 0.238, 9.686], [10.049, 9.604, 11.846], [0.792, 3.009, 8.787], [7.914, 2.068, 6.512], [8.447, 5.785, 8.646], [2.76, 0.124, 5.772], [0.438, 2.083, 6.002], [9.159, 6.369, 10.031], [2.792, 8.955, 5.359], [0.099, 5.694, 10.565], [9.446, 7.962, 9.824], [9.95, 0.463, 12.737], [8.019, 6.137, 11.206], [9.534, 2.248, 15.928], [0.823, 3.657, 5.617], [6.518, 6.036, 11.833], [5.63, 0.905, 9.972], [9.934, 1.719, 11.671], [7.704, 2.427, 10.762], [3.004, 2.912, 10.775], [3.788, 9.513, 8.16], [1.086, 4.467, 8.068], [6.609, 2.054, 5.507], [2.963, 7.455, 6.19], [4.791, 9.767, 12.043], [4.731, 3.863, 5.882], [4.274, 3.631, 13.62], [4.267, 5.225, 9.721], [4.02, 1.155, 5.354], [1.636, 5.548, 11.203], [8.44, 0.587, 13.434], [5.912, 7.237, 12.765], [8.201, 5.135, 7.189], [9.337, 1.757, 5.759], [6.716, 5.608, 6.62], [3.387, 8.33, 14.306], [8.079, 3.522, 7.217], [2.84, 0.066, 7.391], [6.01, 0.874, 8.382], [2.803, 5.867, 10.051], [5.057, 2.26, 6.04], [9.622, 5.495, 6.419], [9.061, 1.767, 10.269], [10.267, 3.582, 15.261], [3.342, 8.028, 7.667], [1.396, 0.926, 5.312], [5.08, 5.308, 6.607], [4.397, 0.24, 10.816], [9.404, 8.445, 15.253], [7.493, 1.018, 7.703], [2.057, 2.468, 9.574], [2.009, 6.536, 12.399], [1.676, 6.366, 6.206], [5.396, 5.995, 10.621], [2.212, 9.068, 18.345], [9.865, 2.941, 9.481], [4.261, 6.503, 5.809], [3.543, 9.75, 9.783], [2.026, 3.945, 11.634], [0.707, 5.04, 6.556], [9.014, 9.351, 10.584], [0.707, 1.94, 7.584], [3.481, 1.498, 11.447], [5.08, 1.998, 7.653], [9.487, 4.771, 16.062], [9.161, 4.828, 21.79], [7.348, 10.403, 17.716], [9.828, 7.64, 16.606], [3.91, 2.241, 22.895], [7.41, 2.242, 22.897], [4.42, 10.516, 17.464], [5.659, 6.19, 23.27], [4.111, 9.82, 15.492], [3.975, 5.242, 17.596], [5.641, 5.002, 19.611], [9.165, 7.585, 19.412], [9.234, 9.163, 18.043], [0.406, 8.965, 21.514], [9.162, 3.386, 23.319], [3.909, 8.964, 21.51], [5.842, 4.824, 15.472], [5.633, 10.365, 19.722], [3.914, 6.242, 21.311], [0.291, 8.701, 14.491], [1.394, 3.548, 15.662], [7.404, 8.963, 21.512], [9.154, 10.077, 21.797], [7.408, 6.244, 21.311], [9.155, 0.942, 23.269], [2.183, 5.284, 19.674], [0.375, 6.342, 19.101], [5.657, 10.08, 21.8], [7.414, 3.714, 21.503], [2.159, 3.384, 23.313], [0.321, 1.546, 19.231], [3.92, 2.72, 17.399], [8.856, 3.777, 17.689], [7.26, 5.25, 17.61], [0.41, 6.245, 21.31], [5.662, 4.83, 21.788], [5.658, 0.945, 23.276], [0.406, 7.487, 22.9], [7.446, 7.909, 17.665], [3.908, 7.488, 22.9], [2.232, 2.386, 19.22], [9.154, 8.632, 23.324], [5.613, 2.426, 19.309], [2.175, 3.938, 17.617], [9.078, 10.354, 19.717], [7.494, 6.495, 19.22], [0.408, 2.241, 22.893], [2.157, 6.188, 23.266], [3.912, 3.712, 21.501], [2.158, 0.942, 23.266], [0.406, 0.993, 21.31], [5.742, 7.516, 19.493], [7.291, 1.233, 19.225], [7.404, 7.488, 22.901], [9.179, 5.078, 19.429], [5.547, 3.877, 17.781], [2.157, 10.076, 21.794], [5.713, 9.007, 18.117], [4.024, 6.322, 19.262], [3.522, 8.154, 18.646], [8.927, 2.379, 19.299], [2.323, 10.31, 19.435], [2.199, 9.182, 16.716], [3.915, 0.993, 21.312], [2.157, 8.631, 23.322], [3.941, 1.286, 19.013], [0.315, 3.319, 18.123], [7.405, 0.994, 21.313], [0.41, 3.714, 21.499], [5.655, 8.635, 23.328], [2.161, 4.828, 21.788], [9.158, 6.19, 23.268], [5.66, 3.388, 23.314], [6.832, 9.326, 13.087], [5.936, 10.349, 14.803], [0.649, 0.875, 13.678], [6.789, 6.734, 15.897], [0.844, 0.125, 15.636], [1.294, 5.81, 17.406], [1.628, 7.171, 15.522], [10.02, 3.686, 13.685], [9.055, 9.91, 15.92], [3.759, 7.808, 12.421], [6.785, 2.679, 14.286], [2.852, 0.755, 15.121], [0.204, 0.266, 17.749], [7.177, 2.58, 17.32], [7.589, 1.07, 15.644], [2.406, 2.507, 13.809], [6.618, 4.708, 12.816], [8.247, 2.975, 12.745], [8.052, 7.912, 14.502]]}, "run_times": ["melt and quench of 2 cells with the learned potential PET-MAD, 64 runs (163 atoms): 2,431 to 6,362 s each on 4 vCPUs (AMD EPYC, Intel Xeon).", "r²SCAN relaxation, 128 runs (163 atoms): 152 to 1,458 s each on 16 vCPUs (AMD EPYC, Intel Xeon).", "HSE06 single point, 4 runs (163 atoms): 861 to 1,273 s each on 16 vCPUs (AMD EPYC, Intel Xeon)."]}